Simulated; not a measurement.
{"formula": "Zr5Fe2Sb", "space_group": "I4/mcm", "property": "magnetic ground state among collinear orders", "method": {"name": "r²SCAN", "program": "dft", "known_error": "On metals of V to Ni other than oxides and halides in our tests, it told rightly whether a magnet has a net moment or is an antiferromagnet in 82 of 96, made strong magnets' net moments 14% too large on average, and gave moments to 13 of 22 that have no magnetic order. Its competing phases and elements may have used any of our builds. Put on one zero, their energies agreed within 0.13 meV per atom in nine of ten, but about one magnetic run in fifty ended in another state."}, "notes": ["The moments are spins alone, and a site's is that within a sphere whose radius is about 0.4 of its atom's shortest bond.", "A label such as Zr2 counts that element's sites, in the structure's order.", "The values with spin–orbit coupling rest on a further run, with no atom moved and the spins started along c. All the others leave it out.", "r²SCAN puts the magnetic metals Cr, Fe and Co too low in energy beside many of their compounds, so one that has been made can seem unstable, most of all where that element is among its competing phases.", "Plain r²SCAN's moments in the antiferromagnetic metals that we tested were about right where the measured ones are large, but 1 to 2 μB too high where those are about 2 μB or less. Plain r²SCAN also gives moments, small or large, to many metals that have no magnetic order."], "caution": "Some of these results are doubtful; see the notes after them.", "structure": {"cell": {"a": 7.046, "c": 13.092}, "sites": [["Zr", "4c", 0, 0, 0], ["Zr", "16l", 0.1562, 0.6562, 0.1398], ["Fe", "8h", 0.362, 0.862, 0], ["Sb", "4a", 0, 0, 0.25]], "relaxed_in": "r²SCAN", "starting_structure": "a calculated one from the Alexandria database"}, "values": {"magnetic_order": "antiferromagnetic", "kind_of_order_is_decided_in_this_method": true, "net_moment_μB_per_formula_unit": 0.0, "site_moments_μB": {"Zr2": [0.11, -0.11], "Fe": [2.34, -2.34]}, "with_spin_orbit": {"sizes_of_spin_moments_μB": {"Fe": 2.34}}, "without_it_on_the_same_k_points": {"sizes_of_spin_moments_μB": {"Fe": 2.34}}, "list_of_orders": [{"order": "spins opposed in none of the Fe–Fe pairs at 2.83 Å, none at 3.78 Å, none at 6.96 Å, 4/5 at 7.01 Å and all at 7.03 Å", "energy_meV_per_magnetic_atom": -6.4}, {"order": "parallel spins", "energy_meV_per_magnetic_atom": 0}, {"order": "the ground state's order (spins opposed in all of the Fe–Fe pairs at 2.83 Å, half at 3.78 Å, none at 6.96 Å, 3/5 at 7.01 Å and none at 7.03 Å)", "energy_meV_per_magnetic_atom": 6.6}, {"order": "spins opposed in all of the Fe–Fe pairs at 2.83 Å, half at 3.78 Å, none at 6.96 Å, 3/5 at 7.01 Å and all at 7.03 Å", "energy_meV_per_magnetic_atom": 10.5}]}, "ground_state": {"method": "r²SCAN", "program": "dft", "energy_above_hull_meV_per_atom": 127}, "notes_on_the_results": {"notes": ["By their coarse meshes of k-points, the list's energies can be several meV off.", "Spins are opposed in all of the Fe–Fe pairs at 2.75 Å and in half at 3.86 Å. The spins form (100) layers 1.6 to 1.9 Å apart, two up and two down.", "This is the lowest state found from 17 collinear starts. The list's distances and energies, per Fe, are from rougher runs with fewer k-points, on the structure relaxed from parallel spins. With the two compared states relaxed and with the full k-points, this state lies 13.7 meV per Fe below parallel spins. The order that is lowest in the list ends 7.7 meV per Fe above this one. The list leaves out further states, from +37 up.", "In its magnetic order, a distortion shifts atoms by up to 0.03 Å, which is averaged out in the structure that is given."]}}